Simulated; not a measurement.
{"formula": "Zr5Sb3N", "space_group": "P6_3/mcm", "property": "plasma frequency and Fermi velocity", "method": {"name": "r²SCAN", "program": "The DFT code and BoltzTraP2 26.3.1", "known_error": "In our tests on 28 metals, its plasma frequencies missed the measured ones by 13% in the median and were mostly too high, most of all in the magnets Fe and FeSn, at 1.7 and 2.6 times the measured."}, "notes": ["BoltzTraP2 interpolated the bands from 360 irreducible k-points. The sums over the Fermi surface are at 300 K, without spin–orbit coupling. The plasma frequency is Drude's, unscreened. All electrons are taken to have one mean free path λ, which isn't calculated. Correlations that make electrons heavier are left out."], "values": {"plasma_frequency_eV": 2.47, "rms_fermi_velocity_1e5_m_per_s": 2.69, "resistivity_times_mean_free_path_1e-16_ohm_m2": 23.6, "lowest_plasma_frequency_eV": 2.02, "highest_plasma_frequency_eV": 3.19, "resistivity_times_mean_free_path_along_best_axis_1e-16_ohm_m2": 14.5, "resistivity_times_mean_free_path_along_worst_axis_1e-16_ohm_m2": 34.2}, "structure": {"cell": {"a": 8.368, "c": 5.848}, "sites": [["Zr", "4d", "1/3", "2/3", 0], ["Zr", "6g", 0.2192, 0, 0.25], ["Sb", "6g", 0.5966, 0, 0.25], ["N", "2b", 0, 0, 0]], "relaxed_in": "r²SCAN", "starting_structure": "a calculated one from the Alexandria database"}, "ground_state": {"method": "r²SCAN", "program": "dft", "energy_above_hull_meV_per_atom": 30, "magnetic_order": "none"}, "notes_on_the_results": {"notes": ["The plasma frequency is 2.02 eV in the ab plane and 3.19 along c, with a root mean square of 2.47. On their own k-mesh, these sums have 0.64 states per eV and atom at the Fermi level.", "The resistivity times λ is 34.2 × 10⁻¹⁶ Ω m² in the ab plane and 14.5 along c, with a harmonic mean of 23.6."]}, "run_times": {"this_property": ["r²SCAN single point with band energies, 7 runs (18 atoms, 175 k-points): from 11 s (bands at 35 k-points) to 52 s (bands at 320 k-points) on 16 vCPUs (AMD EPYC), summing to 3.2 min.", "BoltzTraP2, band interpolation and Boltzmann transport, 4 runs (18 atoms, 8 bands): from 3 s (35 irreducible k-points) to 5 s (360 irreducible k-points) on 4 vCPUs (AMD EPYC), summing to 15 s.", "Together these used 53 vCPU-minutes."]}}